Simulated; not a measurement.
{"formula": "RbGaGeSe3", "space_group": "Cmcm", "property": "orbital make-up of the electronic states", "method": {"name": "r²SCAN+rVV10, with Löwdin's projections of the states", "program": "our DFT code", "known_error": "In our tests on 61 crystals, our DFT code and VASP agreed within 0.05 eV on a centre and 1 point on a share nine times in ten, but another choice of orbitals often changes a share by 10 to 60% of itself, and typically moves a centre by 0.1 eV, or by 0.3 for an early metal's d and 0.7 for a metal's p."}, "notes": ["Our DFT code projects the states on free atoms' orbitals, made orthogonal by Löwdin's method, and our own script averages over energy, so counts and shares are approximate.", "A shell's centre is the mean energy of the middle 80% of its filled states, over all its element's atoms, and its marks are the means around their 10% and 90% points. Its count includes its share of the bonds, so a formally empty shell has one too.", "Energies are from the valence-band top, and states are counted down to −17 eV. A shell may have gaps between its marks, so its centre is a mean and needn't be a level. Weight in a distant band can pull a mark far out, and the centre too.", "The shares of the highest filled and the lowest empty state are means over any states that are degenerate with them. Those within 0.3 eV can differ, since a flatter band nearby can outweigh that state.", "The rest of the states lies in shells that aren't named, such as most elements' outer s, or in no orbital, as between the atoms. Most metals' empty p shells aren't projected on, so their neighbours' counts and shares take in part of that weight.", "These states are calculated without spin–orbit coupling, which would split Rb 4p and Se 4p."], "caution": "The crystal's structure or ground state is in some doubt; see the notes after the results.", "values": {"filled_shells": {"Rb 4p": {"electrons_per_atom": 6.0, "centre_eV": -11.71, "lower_mark_eV": -11.9, "upper_mark_eV": -11.6}, "Ga 4s": {"electrons_per_atom": 1.0, "centre_eV": -7.94, "lower_mark_eV": -14.3, "upper_mark_eV": -5.2}, "Ga 4p": {"electrons_per_atom": 1.7, "centre_eV": null, "lower_mark_eV": null, "upper_mark_eV": -2.5}, "Ge 4s": {"electrons_per_atom": 1.9, "centre_eV": -6.73, "lower_mark_eV": -10.1, "upper_mark_eV": -0.8}, "Ge 4p": {"electrons_per_atom": 1.8, "centre_eV": null, "lower_mark_eV": null, "upper_mark_eV": -2.2}, "Se 4p": {"electrons_per_atom": 4.6, "centre_eV": -3.06, "lower_mark_eV": -6.3, "upper_mark_eV": -1.4}}, "shares_within_0.3_eV_of_the_valence_band_top_percent": {"Se 4p": 66, "Ge 4s": 27, "Ge 4p": 3, "Ga 4p": 2, "Ga 4s": 1, "the rest": 2}, "shares_within_0.3_eV_of_the_conduction_band_bottom_percent": {"Ge 4p": 40, "Ga 4s": 30, "Se 4p": 13, "Ga 4p": 7, "Ge 4s": 1, "the rest": 10}, "shares_of_the_highest_filled_state_percent": {"Se 4p": 68, "Ge 4s": 29, "Ga 4p": 2, "the rest": 2}, "shares_of_the_lowest_empty_state_percent": {"Ge 4p": 38, "Ga 4s": 36, "Ga 4p": 11, "Se 4p": 10, "the rest": 5}}, "structure": {"cell": {"a": 4.041, "b": 15.169, "c": 10.696}, "sites": [["Rb", "4c", 0, 0.2612, 0.25], ["Ga", "4c", 0, 0.5457, 0.25], ["Ge", "4a", 0, 0, 0], ["Se", "4c", 0, 0.9466, 0.25], ["Se", "8f", 0, 0.3755, 0.5595]], "relaxed_in": "r²SCAN+rVV10", "starting_structure": "a calculated one from the Open Quantum Materials Database"}, "ground_state": {"method": "r²SCAN+rVV10", "program": "our DFT code", "energy_above_hull_meV_per_atom": 94, "magnetic_order": "none"}, "notes_on_the_results": {"notes": ["Part of Ga 4p lies far down, among the s bands, which pull its lower mark down to −13.8 eV, and can pull its centre too, which comes out at −6.90 eV, so neither is given as a value.", "Part of Ge 4p lies far down, among the s bands, which pull its lower mark down to −12.7 eV, and can pull its centre too, which comes out at −4.55 eV, so neither is given as a value.", "The highest energy at which Rb 4p holds most of the states is −11.58 eV, and the next band begins 2.60 eV above that.", "The remaining notes are on the crystal's structure and ground state.", "At its size, the gap in r²SCAN+rVV10 is typically 20 to 40% too narrow, by our tests, and can be under half the real one."]}, "run_times": {"this_property": ["Our DFT code, r²SCAN+rVV10 single point with density of states (12 atoms, 192 k-points, 1,176-point k-mesh for the density of states): 77 s on 16 vCPUs (Intel Xeon)."]}}